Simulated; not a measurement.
{"property": "adsorption energy", "adsorbate": "NO", "adsorbate_name": "nitric oxide", "adsorbate_formula": "NO", "surface": "bare anatase TiO₂(101)", "series": ["Adsorption of light diatomic gases on bare anatase TiO₂(101), changing the molecule", "Adsorption of NO on bare oxides, changing the oxide"], "definition": "The energy of the slab with one adsorbate, less those of the relaxed clean slab and the free adsorbate, so that a negative one means binding. It has no zero-point, thermal or spin–orbit term.", "method": "Plane-wave PAW DFT, with a dipole correction and Gaussian smearing of 0.01 eV, extrapolated to none. r²SCAN+rVV10 relaxed the slabs at a cutoff of 570 eV with the Γ point. rev-vdW-DF2, RPBE-D3, HSE06-D3 and ωB97M-V are self-consistent single points on those structures, at 510 eV (570 for ωB97M-V). D3 is the dftd3 library's, with zero damping for RPBE and Becke–Johnson damping for HSE06. The free adsorbate is in a box, at Γ. The DFT code's cutoffs are the middle of a smooth edge, and its single points have its search for lower electronic states. Its runs with the adsorbate are spin-polarised, with the total moment held. Another of this case's structures may have a partly filled band, so this one and the clean slab also had single points with a Γ-centred 3×3 mesh. Those move its energy in r²SCAN+rVV10 only by 0.00 eV, and the first mesh's values are kept. The lowest few structures were ranked again on the denser mesh, which gives the other relaxed structures' energies.", "slab": "The slab was cut from the bulk crystal, with 4 corrugated layers, of which the lowest is held. Its back is bare and relaxed. Its cell has 96 O and 48 Ti, and one adsorbate on one side, which is 0.86 per nm².", "search": "The learned potential PET-MAD with D3 proposed poses from 80 starts and 24 further moves. DFT took a few steps in 11 trials, and went on to relax 7. The search was for the whole molecule, and didn't look for its reactions, whose products may lie much lower. Starts were put in contact, so a barrier may lie between the gas and a structure here.", "known_errors": "Against 25 measured energies of small molecules on bare MgO, TiO₂ and ZnO, r²SCAN+rVV10 passed our check. It missed them by 0.12 eV on average (20% of their mean), always binding too strongly, and changes between like cases by 0.08 eV (23%). The other methods' errors in the energies were 9% in rev-vdW-DF2, 17% in RPBE-D3, 24% in HSE06-D3 and 19% in ωB97M-V. None of those adsorbates was a radical or a reactive fragment, so this case counts as unchecked. In 76 adsorptions of molecules on silicon and, less often, its oxide and nitride, mostly weak ones, the mean differences from our values corrected to CCSD(T) were 8% (0.05 eV) for r²SCAN+rVV10, 10% for rev-vdW-DF2, 12% for ωB97M-V, 15% for RPBE-D3 and 17% for HSE06-D3. In 70 random cases, two searches that were at least as thorough as this one differed by over 0.05 eV in five (by up to 1.2 eV, or about 50%), and in a sixth only one of them found a minimum with the molecule whole. So a lower structure is missed in a few per cent or more. In 25 cases, 1.3 to 2 times the area moved the energy by 0.02 eV on average (1%), and 0.19 at most. In 27 cases on nine crystalline faces, a slab half as thick again moved it by 0.01 eV on average (1%) and 0.08 at most, but on rutile TiO₂(110) the thickness moved it by up to 0.3 eV (12%).", "adsorption_energy_eV": {"r²SCAN+rVV10": -0.47, "rev-vdW-DF2": -0.39, "RPBE-D3": -0.3, "HSE06-D3": -0.37, "ωB97M-V": -0.39}, "agreement": "The 5 functionals agree on the sign. They span 0.17 eV, or 36% of r²SCAN+rVV10's value.", "in_r²SCAN+rVV10": {"geometry": {"about": "A bond here is a distance within 0.4 Å of the sum of two covalent radii, or 0.3 Å with H.", "binding": "Its N is bonded to 1 Ti of the surface.", "bonds_to_the_surface": {"adsorbate N to surface Ti (which had bonds to 5 O)": {"ang": [2.46], "bond_index_ICOBI": [0.19]}}, "height_of_its_lowest_N_over_the_outermost_O_ang": 1.46, "its_most_changed_bonds_free_and_adsorbed_ang": {"N–O": [[1.146, 1.139]]}, "largest_move_in_the_slab_but_for_H_ang": {"Ti": 0.07}, "shortest_distance_to_its_periodic_images_ang": 9.17}, "parts_of_the_energy_eV": {"straining_the_slab": 0.04, "straining_the_adsorbate": 0.0, "joining_the_two_in_those_shapes": -0.51}, "rVV10's_term_within_the_whole_eV": -0.13, "bader_charges_e": {"net_on_the_adsorbate's_atoms": 0.03, "at_its_closest_bonds_before_and_after": {"adsorbate N": [0.45, 0.41], "surface Ti (which had bonds to 5 O)": [2.29, 2.3]}}, "dipole_of_the_free_adsorbate_debye": 0.18, "shift_of_the_vacuum_level_on_adsorption_eV": -0.25, "moments_muB": {"free_adsorbate": 1.0, "clean_slab": 0.0, "slab_with_the_adsorbate": 1.0, "of_which_on_the_adsorbate_by_hirshfeld": 0.91}, "vibrations": {"about": "Harmonic and unscaled. The slab is fixed but for atoms bonded to the adsorbate (unless 6.5 or more times as heavy as their partner), so some modes are partly the slab's. The zero-point change is with all of it fixed. The adsorbed list has only modes with over 12% of their kinetic energy on the adsorbate. Modes against the surface are rough, and those under 100 cm⁻¹ aren't listed.", "free_per_cm": [1957], "adsorbed_per_cm": [1975, 207, 130], "change_of_zero_point_energy_on_adsorption_eV": 0.04}, "other_relaxed_structures": [{"binding": "Its O is bonded to 1 Ti of the surface.", "closest_bonds": ["adsorbate O to surface Ti (which had bonds to 5 O), 2.53 Å"], "energy_from_the_same_zero_eV": -0.33}, {"binding": "It has become NO2 (with O from the slab, bonded to the surface's Ti). Within the slab 2 Ti–O bonds opened.", "energy_from_the_same_zero_eV": 0.62}], "structure": {"about": "In Å, from the slab's nearest atom, with z along the outward normal.", "cell_ang": [[11.325, 0.0, 0.0], [0.0, 10.247, 0.0], [0.0, 0.0, 30.0]], "adsorbate": ["N -0.03 -0.97 2.26", "O -0.01 -2.05 2.61"], "nearest_atoms_of_the_slab": ["Ti 0.00 0.00 0.00", "O -1.90 -0.50 0.16", "O 1.90 -0.50 0.16", "O 0.00 1.63 0.82", "O -1.89 -3.51 0.79", "O 1.89 -3.51 0.79", "O 0.00 -1.94 -0.63", "Ti -1.89 -2.34 -0.63", "Ti 1.89 -2.34 -0.63", "O 0.00 0.95 -1.54"]}}, "orbital_levels_from_the_vacuum_eV": {"about": "A thin slab's edges differ from a thick crystal's, and may be those of either face. An empty level within 1.2 eV of the vacuum is left out.", "r²SCAN+rVV10": {"clean_slab_over_the_whole_zone": {"highest_filled": -7.73, "lowest_empty": -4.96}, "free_adsorbate": {"highest_filled": -4.91, "lowest_empty": -3.91}, "clean_slab_on_the_mesh": {"highest_filled": -7.85, "lowest_empty": -4.96}, "with_the_adsorbate_on_the_mesh": {"highest_filled": -5.98, "lowest_empty": -4.81, "shares_of_those_on_the_adsorbate": [0.9, 0.77]}}, "HSE06": {"clean_slab_over_the_whole_zone": {"highest_filled": -8.46, "lowest_empty": -4.55}, "free_adsorbate": {"highest_filled": -5.95, "lowest_empty": -3.13}, "clean_slab_on_the_mesh": {"highest_filled": -8.58, "lowest_empty": -4.55}, "with_the_adsorbate_on_the_mesh": {"highest_filled": -6.93, "lowest_empty": -4.31, "shares_of_those_on_the_adsorbate": [0.9, 0.02]}}}, "runs_below": "They are those on the slab with its adsorbate, and any that ran out of memory. The references' had like inputs, and are left out with their warnings. The first steps were stopped after six on purpose, which the DFT code can call a failure.", "run_times": ["search for poses with the learned potential PET-MAD-S 1.6.0 and D3 (146 atoms): 1,514 s on 16 vCPUs (AMD EPYC).", "r²SCAN+rVV10 first steps from several poses in the DFT code, 3 runs (146 atoms): 610 to 1,171 s each on 8 vCPUs (AMD EPYC).", "r²SCAN+rVV10 relaxation, 7 runs (146 atoms): 98 to 426 s each on 8 vCPUs (AMD EPYC).", "r²SCAN+rVV10 forces at displaced structures, for vibrations, in the DFT code (146 atoms): 1,622 s on 8 vCPUs (AMD EPYC).", "r²SCAN+rVV10 single point, 4 runs (146 atoms): 212 to 604 s each on 8 vCPUs (AMD EPYC).", "rev-vdW-DF2 and RPBE single points (146 atoms): 272 s on 8 vCPUs (AMD EPYC).", "HSE06 single point (146 atoms): 34 s on one H200.", "ωB97M-V single point (146 atoms): 97 s on one H200.", "r²SCAN+rVV10 single point, 4 runs (146 atoms): 692 to 1,113 s each on 32 vCPUs (AMD EPYC 9755)."]}